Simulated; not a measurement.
{"formula": "ZrVCo", "space_group": "Imma", "property": "optical response and colour of a metal", "method": {"name": "r²SCAN", "program": "dft", "known_error": "In our tests on 21 metals, its reflectance near 633 nm missed the measured one by 4 percentage points in the median, but by 19 to 28 in copper, TiN and AuAl₂, and in an earlier test by 38 in VN."}, "notes": ["The spectrum is that of independent particles, without local fields or spin–orbit coupling. The free electrons' damping isn't calculated, but taken as 0.1 eV. The transitions between bands are smeared by 0.1 eV, and their lifetimes, which would smooth peaks and dips, are left out.", "A reflectance is a flat surface's at normal incidence, and the colour is that of its mirror reflection in daylight. They and ε are means over polarisations. The film is free-standing and has that mean ε, and the sunlight is AM1.5G. The sphere is far smaller than the wavelength, and a value for a range is a mean over photon energy.", "These are the figures of the magnetic order that is given, and can change much with that order. The plasma energy and colour can be far off if the moments are false.", "The lowest plasmon is taken as the first energy at which ε₁ rises through zero with an ε₂ under 2, or under 5 if that zero is sharp. The strongest peak of energy loss can lie far higher. Over 8 eV ε₁ often grazes zero, so the plasmon can be many eV wide, and another zero could have counted. Its energy hasn't been tested against measurement.", "The remaining notes are on the crystal's structure and ground state.", "r²SCAN puts the magnetic metals Cr, Fe and Co too low in energy beside many of their compounds, so one that has been made can seem unstable, most of all where that element is among its competing phases."], "caution": "The crystal's structure or ground state is in some doubt; see the notes after the results.", "structure": {"cell": {"a": 4.893, "b": 5.199, "c": 7.044}, "sites": [["Zr", "4e", 0, 0.25, 0.6256], ["V", "4c", 0.25, 0.25, 0.25], ["Co", "4a", 0, 0, 0]], "relaxed_in": "r²SCAN", "starting_structure": "a calculated one from the Alexandria database"}, "values": {"unscreened_plasma_energy_of_free_electrons_eV": 3.58, "least_unscreened_plasma_energy_over_polarisations_eV": 3.45, "polarisation_of_plasmon_and_onset": "none, as they are those of the mean ε", "lowest_plasmon_eV": 9.4, "interband_onset_eV": null, "reflectance_percent": {"450 nm": 58, "550 nm": 60, "633 nm": 62, "650 nm": 63}, "permittivity_at_633_nm": {"ε1": -2.4, "ε2": 31}, "interband_ε2": {"0.5 eV": 60, "0.75 eV": 49, "1 eV": 51, "1.25 eV": 44, "1.5 eV": 41, "2 eV": 30, "3 eV": 20, "5 eV": 9.7}, "plasmonic_quality_−ε1/ε2_at_633_nm": 0.08, "colour_CIELAB": {"L*": 82, "a*": 0, "b*": 2, "C*": 2}, "sunlight_absorbed_by_an_opaque_piece_percent": 38, "daylight_through_a_10_nm_film_percent": 15, "width_of_hyperbolic_range_eV": 0.0, "absorption_of_a_small_sphere_in_water_um2_per_um3": {"400 to 700 nm": 11, "700 to 1350 nm": 3.2}, "mean_interband_ε2_from_800_to_2500_nm": 48}, "ground_state": {"method": "r²SCAN", "program": "dft", "energy_above_hull_meV_per_atom": 53, "magnetic_order": "antiferromagnetic", "kind_of_order_is_decided_in_this_method": false}, "notes_on_the_results": {"notes": ["The free electrons' plasma energy is 3.58 eV (3.8 along a, 3.5 along b and 3.5 along c). The mean ε₁ first rises through zero at 0.60 eV, but with an ε₂ of 58 that is too damped to count as a plasmon. The lowest zero that is sharp, or has little loss, is the plasmon at 9.40 eV.", "The mean ε₂ of the transitions between bands is already over 1 at 0.3 eV, the lowest energy that is looked at, so no onset is given. A clear window, in which it stays under 1 just above the plasmon, is looked for only where the plasmon lies under 5 eV.", "At 633 nm, by axis, ε is −6.6 + 28i along a, −1.9 + 31i along b and 1.1 + 33i along c. Depending on the polarisation, it reflects 64% along a, 61% along b and 61% along c, a contrast of 3 points.", "The absorption of a small sphere of it in water has no strong, clear peak between 0.5 and 5 eV, but rises to 54 μm² per μm³ by 5 eV. The sphere's plasmon needs ε₁ near −3.5 and a small ε₂.", "From 1.20 eV to 2.06 eV, ε₁ is negative for one polarisation and positive for another, and that is the widest of several such stretches. But to count as hyperbolic it has to be larger in size than ε₂ in both, and no such range is 0.05 eV wide. Within that stretch it comes nearest at 1.67 eV, where ε is −5.0 + 37i along a, 1.3 + 38i along b and 5.5 + 40i along c.", "The remaining notes are on the crystal's structure and ground state.", "The magnetic order is undecided, since the lowest states are too close to rank with confidence. DFT often gives a metal weak moments that the real one lacks, so this one's may not be real."]}, "run_times": {"this_property": ["r²SCAN single point with independent-particle optics (6 atoms, 10×10×10 k-mesh, 102 bands, k·p interpolation between the k-points, spin-polarised): 94 s on 16 vCPUs (Intel Xeon)."]}}